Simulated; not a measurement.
{"formula": "CrTiMoO6", "space_group": "P4_2nm", "property": "effective masses", "method": {"name": "r²SCAN+U without spin–orbit coupling or phonons, as the bare bands' conductivity masses, averaged over each edge's carriers at 300 K", "program": "The DFT code and BoltzTraP2 26.3.1", "known_error": "We have no test on magnets, whose masses depend strongly on the functional and the U."}, "notes": ["A carrier's mass is the harmonic mean over directions.", "The distance to the next band is the least at one k-point, among the states within 0.1 eV of the edge.", "A density-of-states mass is that of one band with both spins which would hold as many carriers.", "The moments are held in their order, which a real crystal may have lost at 300 K. Another order, even of nearly the same energy, can halve or double a heavy mass.", "These masses can depend strongly on the U, and with the same U two codes differed by a quarter in one of our tests. Real carriers in such a crystal may hop as small polarons, which are left out.", "Coordinates of k are in the reciprocal axes of the conventional cell.", "The remaining notes are on the crystal's structure and ground state.", "The gap in r²SCAN+U may be too narrow, but a U on Mo or W can also open a gap in a crystal that is really a metal.", "r²SCAN+U can choose the wrong magnetic order, or give one to a crystal that really has none."], "caution": "Some of these results are doubtful; see the notes after them.", "structure": {"cell": {"a": 4.568, "c": 9.087}, "sites": [["Cr", "2a", 0, 0, 0], ["Ti", "2a", 0, 0, 0.3379], ["Mo", "2a", 0, 0, 0.667], ["O", "4c", 0.1961, 0.1961, 0.4954], ["O", "4c", 0.1963, 0.1963, 0.8331], ["O", "4c", 0.2014, 0.2014, 0.1662]], "relaxed_in": "r²SCAN+U (U = 1 eV on Cr, 1.4 eV on Ti and 2.7 eV on Mo)", "starting_structure": "a calculated one from the Alexandria database"}, "values": {"electron_mass_mₑ": 1.3, "electron_masses_by_direction_mₑ": {"in the ab plane": 1.5, "along c": 1.1}, "electron_density_of_states_mass_mₑ": 2.0, "effective_density_of_conduction_states_at_300_K_per_cm3": 7.1e+19, "conduction_bottom_at": "near k = (0.23, 0.23, 0)", "distance_to_the_next_conduction_band_of_its_spin_eV": 0.44, "distance_to_the_conduction_bottom_of_the_other_spin_eV": 0.73, "hole_mass_mₑ": 2.6, "hole_masses_by_direction_mₑ": {"in the ab plane": 2.3, "along c": 3.5}, "hole_density_of_states_mass_mₑ": 4.7, "effective_density_of_valence_states_at_300_K_per_cm3": 2.5e+20, "valence_top_at": "A", "distance_to_the_next_valence_band_of_its_spin_eV": 0.0, "distance_to_the_valence_top_of_the_other_spin_eV": 0.78}, "ground_state": {"method": "r²SCAN+U", "program": "dft", "energy_above_hull_meV_per_atom": 10, "magnetic_order": "ferromagnetic"}, "notes_on_the_results": {"notes": ["HSE06 puts the valence top at R, so the holes' masses may differ from these."]}, "run_times": {"this_property": ["r²SCAN+U single point with band energies, 6 runs (18 atoms, 196 k-points, spin-polarised): from 18 s (bands at 40 k-points) to 1.9 min (bands at 320 k-points) on 16 vCPUs, summing to 4.9 min.", "r²SCAN+U single point with band energies (18 atoms, 196 k-points, bands at 2 k-points, spin-polarised): 39 s on 4 vCPUs (AMD EPYC).", "BoltzTraP2, band interpolation and Boltzmann transport (18 atoms, 6 bands, 523 irreducible k-points): 16 s on 4 vCPUs (Intel Xeon).", "Together these used 83 vCPU-minutes."]}}